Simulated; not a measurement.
{"formula": "Rb3Na(BO3)2", "space_group": "P-3m1", "property": "orbital make-up of the electronic states", "method": {"name": "r²SCAN, with Löwdin's projections of the states", "program": "our DFT code", "known_error": "In our tests on 61 crystals, our DFT code and VASP agreed within 0.05 eV on a centre and 1 point on a share nine times in ten, but another choice of orbitals often changes a share by 10 to 60% of itself, and typically moves a centre by 0.1 eV, or by 0.3 for an early metal's d and 0.7 for a metal's p."}, "notes": ["Our DFT code projects the states on free atoms' orbitals, made orthogonal by Löwdin's method, and our own script averages over energy, so counts and shares are approximate.", "A shell's centre is the mean energy of the middle 80% of its filled states, over all its element's atoms, and its marks are the means around their 10% and 90% points. Its count includes its share of the bonds, so a formally empty shell has one too.", "What a shell has below the lowest energy that is counted, as in the 2s bands of N, O and F, is left out, so its count can be short.", "Energies are from the valence-band top, and states are counted down to −12 eV, or −17 for Rb 4p. A shell may have gaps between its marks, so its centre is a mean and needn't be a level. Weight in a distant band can pull a mark far out, and the centre too.", "The shares of the highest filled and the lowest empty state are means over any states that are degenerate with them. Those within 0.3 eV can differ, since a flatter band nearby can outweigh that state.", "The rest of the states lies in shells that aren't named, such as most elements' outer s, or in no orbital, as between the atoms. Most metals' empty p shells aren't projected on, so their neighbours' counts and shares take in part of that weight.", "These states are calculated without spin–orbit coupling, which would split Rb 4p.", "The remaining notes are on the crystal's structure and ground state.", "r²SCAN can choose the wrong magnetic order, or give one to a crystal that really has none."], "caution": "The crystal's structure or ground state is in some doubt; see the notes after the results.", "values": {"filled_shells": {"Rb 4p": {"electrons_per_atom": 6.0, "centre_eV": -8.94, "lower_mark_eV": -9.2, "upper_mark_eV": -8.7}, "B 2p": {"electrons_per_atom": 1.0, "centre_eV": -3.34, "lower_mark_eV": -4.6, "upper_mark_eV": -3.0}, "O 2p": {"electrons_per_atom": 4.9, "centre_eV": -1.91, "lower_mark_eV": -4.4, "upper_mark_eV": -0.3}}, "shares_within_0.3_eV_of_the_valence_band_top_percent": {"O 2p": 95, "B 2p": 1, "the rest": 4}, "shares_within_0.3_eV_of_the_conduction_band_bottom_percent": {"O 2p": 98, "the rest": 2}, "shares_of_the_highest_filled_state_percent": {"O 2p": 96, "B 2p": 1, "the rest": 3}, "shares_of_the_lowest_empty_state_percent": {"O 2p": 97, "the rest": 3}}, "structure": {"cell": {"a": 5.871, "c": 6.963}, "sites": [["Rb", "1a", 0, 0, 0], ["Rb", "2d", "1/3", "2/3", 0.288], ["Na", "1b", 0, 0, 0.5], ["B", "2d", "1/3", "2/3", 0.7156], ["O", "6i", 0.1995, 0.8005, 0.712]], "relaxed_in": "r²SCAN", "starting_structure": "a calculated one from the Alexandria database"}, "ground_state": {"method": "r²SCAN", "program": "our DFT code", "energy_above_hull_meV_per_atom": 74, "magnetic_order": "antiferromagnetic"}, "notes_on_the_results": {"notes": ["The highest energy at which Rb 4p holds most of the states is −8.61 eV, and the next band begins 3.45 eV above that.", "The remaining notes are on the crystal's structure and ground state.", "Where a spin is spread over several atoms, as here, the gap in r²SCAN was typically about half of HSE06's in our tests."]}, "run_times": {"this_property": ["Our DFT code, r²SCAN single point with density of states (24 atoms, 60 k-points, 480-point k-mesh for the density of states, spin-polarised): 2.7 min on 16 vCPUs (Intel Xeon)."]}}